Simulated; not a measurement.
{"formula": "TaMoIr2", "space_group": "I4/mmm", "property": "electric field gradients and quadrupole couplings", "method": {"name": "r²SCAN", "program": "dft", "known_error": "These runs use's own PAW data, which differ from the ground state's."}, "notes": ["The gradients are for atoms at rest. Vzz is the tensor's principal value of largest size. A coupling is the size of eQVzz/h, for the isotope's tabulated quadrupole moment Q (Stone, IAEA, INDC(NDS)-0833, 2021).", "Spin–orbit coupling is left out, which can move the gradients at and beside Ta and Ir. In our tests it moved some heavy elements' by next to nothing, and Bi's in Bi₂Se₃ by over half."], "caution": "Some of these results are doubtful; see the notes after them.", "structure": {"cell": {"a": 3.961, "c": 7.786}, "sites": [["Ta", "2a", 0, 0, 0], ["Mo", "2b", 0, 0, 0.5], ["Ir", "4d", 0, 0.5, 0.25]], "relaxed_in": "r²SCAN", "starting_structure": "a calculated one from the Alexandria database"}, "values": {"sites": {"Ta": {"Vzz_1e21_V_per_m2": 0.2, "asymmetry": 0.0, "isotope": "181Ta", "quadrupole_coupling_size_MHz": 15.5, "highest_NQR_line_MHz": 3.32}, "Mo": {"Vzz_1e21_V_per_m2": 3.18, "asymmetry": 0.0, "isotope": "95Mo", "quadrupole_coupling_size_MHz": 1.69, "highest_NQR_line_MHz": 0.508}, "Ir": {"Vzz_1e21_V_per_m2": 3.57, "asymmetry": 0.0, "Vzz_axis": "along c", "isotope": "191Ir", "quadrupole_coupling_size_MHz": 70.4, "highest_NQR_line_MHz": 35.2}}}, "ground_state": {"method": "r²SCAN", "program": "dft", "energy_above_hull_meV_per_atom": 55, "magnetic_order": "none"}, "notes_on_the_results": {"notes": ["By Löwdin's projections in the DFT code, Ir's d orbitals hold 7.89 electrons, and dxy + dx²−y² − (dxz + dyz)/2 − dz² is +0.02, with z along the axis of Vzz. These counts move charge from anions to cations, so they compare only between sites with like neighbours, and to about 0.03 electron. A positive imbalance makes Vzz more positive, but uneven p orbitals, which aren't counted, often outweigh it.", "The gradient at Ir is less sure than the known error says.", "At Ta and Mo, a coarser mesh of k-points may change the gradient by up to a quarter, or by 0.04 × 10²¹ V/m² where it is small."]}, "run_times": {"this_property": ["r²SCAN single point with electric field gradients (4 atoms, 16,000 k-points): 73 s on 4 vCPUs (Intel Xeon).", "r²SCAN single point with electric field gradients on a coarser k-mesh as a check (4 atoms, 6,615 k-points): 55 s on 4 vCPUs (Intel Xeon).", "r²SCAN single point (4 atoms, 3,456 k-points): 22 s on 4 vCPUs (Intel Xeon).", "Together these used 10 vCPU-minutes."]}}